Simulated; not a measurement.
{"formula": "MnCu14Si", "space_group": "Amm2", "property": "magnetic ground state among collinear orders", "method": {"name": "r²SCAN", "program": "dft", "known_error": "On metals of V to Ni other than oxides and halides in our tests, it told rightly whether a magnet has a net moment or is an antiferromagnet in 82 of 96, made strong magnets' net moments 14% too large on average, and gave moments to 13 of 22 that have no magnetic order. Its competing phases and elements may have used any of our builds. Put on one zero, their energies agreed within 0.13 meV per atom in nine of ten, but about one magnetic run in fifty ended in another state."}, "notes": ["The moments are spins alone, and a site's is that within a sphere whose radius is about 0.4 of its atom's shortest bond.", "Plain r²SCAN's moments in the antiferromagnetic metals that we tested were about right where the measured ones are large, but 1 to 2 μB too high where those are about 2 μB or less. Plain r²SCAN also gives moments, small or large, to many metals that have no magnetic order."], "caution": "Some of these results are doubtful; see the notes after them.", "structure": {"cell": {"a": 8.308, "b": 5.065, "c": 8.872}, "sites": [["Mn", "2a", 0, 0, 0], ["Cu", "2b", 0.5, 0, 0.1754], ["Cu", "2b", 0.5, 0, 0.6727], ["Cu", "4c", 0.2459, 0, 0.3403], ["Cu", "4c", 0.2567, 0, 0.8379], ["Cu", "4d", 0, 0.2487, 0.7512], ["Cu", "4e", 0.5, 0.2478, 0.4242], ["Cu", "8f", 0.2524, 0.2503, 0.0895], ["Si", "2a", 0, 0, 0.5048]], "relaxed_in": "r²SCAN", "starting_structure": "a calculated one from the Alexandria database"}, "values": {"magnetic_order": "antiferromagnetic", "kind_of_order_is_decided_in_this_method": true, "net_moment_μB_per_formula_unit": 0.0, "site_moments_μB": {"Mn": [3.57, -3.57], "Si": [0.08, -0.08]}, "list_of_orders": [{"order": "the ground state's order (spins opposed in 2/3 of the Mn–Mn pairs at 5.10 Å and all at 8.31 Å)", "energy_meV_per_magnetic_atom": -114}, {"order": "spins opposed in 2/3 of the Mn–Mn pairs at 5.10 Å and none at 8.31 Å", "energy_meV_per_magnetic_atom": -106}, {"order": "spins opposed in none of the Mn–Mn pairs at 5.10 Å and all at 8.31 Å", "energy_meV_per_magnetic_atom": -10.9}, {"order": "parallel spins", "energy_meV_per_magnetic_atom": 0}]}, "ground_state": {"method": "r²SCAN", "program": "dft", "energy_above_hull_meV_per_atom": 32}, "notes_on_the_results": {"notes": ["By their coarse meshes of k-points, the list's energies can be several meV off.", "Spins are parallel out to 5.07 Å, and opposed in all of the Mn–Mn pairs at 5.11 Å. The spins form alternating (102) layers, 3.9 Å apart.", "This is the lowest state found from six collinear starts. The list's distances and energies, per Mn, are from rougher runs with fewer k-points, on the structure relaxed from parallel spins. With the two compared states relaxed and with the full k-points, this state lies 100 meV per Mn below parallel spins. The list leaves out further states, from −60 up."]}}